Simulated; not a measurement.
{"fragment": "Al(CH3CH(CH2)CH3)2Cl", "formula": "AlC8H18Cl", "abbreviations": {"CH3CH(CH2)CH3": "isobutyl, C4H9"}, "face": "Al₃Ta(110)", "about": "Part of a network of reactions for the thermal atomic layer deposition of Al3Ta on itself. The slab was cut from the crystal at rev-vdW-DF2's lattice (a = 3.846, c = 8.550 Å), and is 8.1 Å thick, with its lowest 57% of atoms held and Al outermost. In rev-vdW-DF2 it had the lowest surface energy of 23 endings of 9 low-index faces that aren't polar, each in its smallest cell, at chemical potentials midway between those of the film's equilibria with its two neighbouring solids. In rev-vdW-DF2's tests of this slab with Cl, CO and an adatom, a finer k-mesh than the energies' moved an energy of adsorption by up to 0.01 eV (0.7%), a wider cell (where the site was the same) by 0.01 eV (0.6%), and more held layers by 0.04 eV (2.3%), where the percentages are of those energies' mean size.", "method": "Plane-wave PAW DFT. rev-vdW-DF2 made the structures and vibrations, from starts that learned potentials proposed, and r²SCAN+rVV10, optB88-vdW and RPBE are single points on those structures. optB88-vdW is close kin to rev-vdW-DF2, so their agreement shows little, and RPBE has no dispersion, so it binds large fragments too weakly. A star marks what is adsorbed. Each fragment is alone in its cell on a clean face, where a film that grows is crowded and rough. Energies are electronic, with no zero-point energy unless they say so. The slab is Al88Ta24, with its lowest 64 atoms held, in a cell of 1.86 nm² by 27.5 Å, with a dipole correction. Its k-mesh is 2×2 shifted for structures and 3×3 shifted for energies, which are extrapolated from a Gaussian smearing of 0.2 eV. Each energy had a search for lower electronic states. rev-vdW-DF2's also tested for a magnet, and the other methods have spin only where it found one. Free molecules and solids were relaxed in rev-vdW-DF2 too, in cells and meshes of their own, and each method has one cutoff for them and the slab. Atoms count as bonded within 1.22 times the sum of their covalent radii plus 0.1 Å, and hollows of different stacking aren't told apart. Wavenumbers are with the slab held still, so by the reduced mass the stretch of a bond to one of its atoms is too low, by up to about half where that atom is much the lighter.", "search": "The learned potential PET-MAD relaxed 112 starts, which were made by docking it at random sites. It then tried 96 changes to the lowest. Another learned potential relaxed 144 more starts. DFT relaxed 4 of the proposed structures.", "known_errors": ["Against 9 binding energies of H, O and small molecules on Ru, Rh and Ir, derived from measurements, the mean absolute error was 0.33 eV (29% of the mean size) in rev-vdW-DF2, 0.49 (43%) in r²SCAN+rVV10, 0.33 (29%) in optB88-vdW and 0.29 (25%) in RPBE. In rev-vdW-DF2, all of them were too strong. RPBE's error is mostly that of NH₃ and two alkanes, which it binds too weakly or not at all. In rev-vdW-DF2, 7 differences between them of over 0.2 eV (0.61 on average) were 25% off, and 100% had the right sign. So rev-vdW-DF2 missed our pass mark (0.2 eV and 25%, with differences under 50% off and 85% right in sign). Trends between faces are barely tested. No measured case had a halogen, a precursor or a large ligand, or was on Mo or a compound.", "In all 26 whole reactions that were checked against tabulated enthalpies (of metal halides, carbonyls and RuO₄), all four methods put the way from the gaseous precursor to the film too far uphill, by a mean 1.6 to 1.9 eV a molecule (47% to 57% of the mean size). Their spread doesn't show this error, and how it's shared among the steps is unknown.", "A random 75 early fragments were searched again, about three times as hard and from another seed. In rev-vdW-DF2 that found a state over 0.1 eV lower (3% of a mean formation energy) in 6 of them, by at most 0.8 eV. The larger ones among them had had about 50 to 65 starts on PET-MAD, where later ones have 112."], "first_starts_that_became_something_else_on_PET-MAD": {"Al(CH3CH(CH2)CH3)Cl* + CH3CH(CH2)CH3*": 17}, "adsorption_energy_eV": {"reaction": "Al(CH3CH(CH2)CH3)2Cl(g) → Al(CH3CH(CH2)CH3)2Cl*", "rev-vdW-DF2": -1.76, "r²SCAN+rVV10": -1.89, "optB88-vdW": -1.78, "RPBE": -0.24, "range": "1.65 eV, 116% of their mean size (0.13 eV without RPBE)", "signs": "agree"}, "formation_energy_eV": {"reaction": "Al(solid) + 8 CH4(g) + HCl(g) → Al(CH3CH(CH2)CH3)2Cl* + 7.5 H2(g)", "rev-vdW-DF2": 2.25, "r²SCAN+rVV10": 2.73, "optB88-vdW": 1.99, "RPBE": 5.01, "range": "3.02 eV, 101% of their mean size (0.74 eV without RPBE)", "signs": "agree"}, "desorption": {"about": "Whole, by detailed balance with an ideal gas, assuming that every collision sticks with no barrier, on 15 sites a nm². It may react sooner. The adsorbate's atoms vibrate harmonically on a rigid slab, with imaginary modes and those under 50 cm⁻¹ raised to that, which understates the entropy of what is loosely bound.", "°C": [200, 300, 400], "rev-vdW-DF2_zero_point_change_on_adsorbing_eV": -0.03, "free_energy_of_adsorption_at_10_Pa_eV": {"rev-vdW-DF2": [-0.31, -0.01, 0.29], "r²SCAN+rVV10": [-0.44, -0.14, 0.16], "optB88-vdW": [-0.33, -0.03, 0.27]}, "log10_rate_constant_per_s": {"rev-vdW-DF2": [0.5, 3.7, 5.8], "r²SCAN+rVV10": [-0.9, 2.5, 4.9], "optB88-vdW": [0.3, 3.5, 5.7], "range": [1.4, 1.2, 0.9]}, "unbound_at_this_structure_or_too_weakly_bound_for_a_rate_in": ["RPBE"]}, "in_rev-vdW-DF2": {"bonded": "Al to 2 Al and 1 Ta; C to 1 Al; Cl to 1 Al", "bonds_to_the_slab_Å": {"Al1–Al(s)": [2.67, 2.88], "Al1–Ta(s)": [2.78], "C2–Al(s)": [2.15], "Cl28–Al(s)": [2.38]}, "own_bonds_Å": {"Al1–C2": 2.44, "C2–C5": 1.54, "C5–C7": 1.53, "C5–C11": 1.53, "Al1–C15": 2.0, "C15–C18": 1.53, "C18–C20": 1.53, "C18–C24": 1.53, "Al1–Cl28": 2.4}, "bader_charge_e": -1.06, "bader_charges_e": {"Al1": 1.4, "C2": -0.77, "C5": 0.07, "C7": 0.03, "C11": 0.01, "C15": -0.66, "C18": 0.07, "C20": 0.02, "C24": 0.02, "Cl28": -0.87}, "work_function_eV": {"clean": 4.01, "with_it": 3.87}, "d_band_centre_of_the_bonded_atoms_when_clean_eV": 0.47, "largest_move_of_a_slab_atom_Å": 0.21, "wavenumbers_cm-1": "27 36 52 60 64 84 88 96 117 131 153 161 166 184 211 234 239 257 264 273 300 352 374 384 392 429 508 559 613 642 800 803 888 893 933 937 942 942 987 994 1044 1053 1135 1149 1163 1167 1172 1198 1268 1271 1273 1288 1345 1346 1355 1364 1369 1382 1426 1429 1433 1434 1445 1446 1449 1450 2617 2704 2881 2884 2910 2919 2922 2924 2929 2930 2983 2988 2990 2992 2994 3000 3002 3003", "poses_and_their_eV_above_it_on_the_structures_mesh": [["Al to 2 Al and 1 Ta; C to 1 Al; Cl to 1 Al", 0.0], ["Al to 3 Al and 1 Ta; C to 1 Al; Cl to 1 Al", 0.04]], "structure_Å": "Al1 0.00 0.00 1.57; C2 -2.24 -0.57 2.34; H3 -1.46 -0.59 3.12; H4 -2.59 -1.63 2.37; C5 -3.35 0.35 2.88; H6 -4.17 0.41 2.12; C7 -4.01 -0.25 4.13; H8 -4.43 -1.24 3.92; H9 -3.27 -0.36 4.94; H10 -4.83 0.40 4.49; C11 -2.86 1.77 3.14; H12 -2.12 1.78 3.96; H13 -3.69 2.43 3.44; H14 -2.39 2.21 2.25; C15 0.63 1.18 3.06; H16 0.08 2.13 2.95; H17 0.29 0.75 4.03; C18 2.13 1.46 3.13; H19 2.51 1.66 2.09; C20 2.44 2.75 3.90; H21 2.11 2.66 4.95; H22 1.92 3.61 3.45; H23 3.53 2.97 3.90; C24 2.94 0.28 3.67; H25 4.01 0.51 3.68; H26 2.78 -0.63 3.08; H27 2.63 0.06 4.71; Cl28 0.50 -2.20 2.39; Ta(s) 0.29 0.14 -1.19; Al(s) 0.08 -2.45 0.06; Al(s) -2.19 -0.68 0.19"}, "doubts": ["Some of these results are doubtful; see the notes after them."], "notes_on_the_results": {"doubts": ["It has a pose 0.11 eV lower in rev-vdW-DF2 that counts as broken, though its Al–C distance is only 2.76 Å, so its energy depends on where a bond is taken to end.", "In DFT 2 of its 4 starts didn't stay whole, and the lowest of those became Al(CH3CH(CH2)CH3)Cl* + CH3CH(CH2)CH3*, so this minimum may be a high and short-lived one, whose energy is no guide to how strongly the face binds it."]}, "run_times": ["a search for a fragment's poses with the learned potential PET-MAD (140 atoms): 1,239 s on 16 vCPUs (AMD EPYC).", "relaxations with a learned potential, and not DFT (140 atoms): 42 s on one shared H100.", "rev-vdW-DF2 relaxation of a slab, 5 runs (112 to 140 atoms): 74 to 960 s each on 16 vCPUs (AMD EPYC).", "rev-vdW-DF2 single point on a slab, with a search for lower electronic states, 4 runs (112 to 140 atoms): 42 to 1,203 s each on 16 vCPUs (AMD EPYC, Intel Xeon).", "r²SCAN+rVV10 single point on a slab, with a search for lower electronic states, 2 runs (112 to 140 atoms): 257 to 871 s each on 16 vCPUs (AMD EPYC, Intel Xeon).", "optB88-vdW single point on a slab, with a search for lower electronic states, 2 runs (112 to 140 atoms): 103 to 161 s each on 16 vCPUs (AMD EPYC, Intel Xeon).", "RPBE single point on a slab, with a search for lower electronic states, 2 runs (112 to 140 atoms): 89 to 147 s each on 16 vCPUs (Intel Xeon).", "rev-vdW-DF2 force constants of an adsorbate by finite differences in the DFT code, 5 runs (140 atoms): 892 to 2,315 s each on 16 vCPUs (AMD EPYC, Intel Xeon)."]}